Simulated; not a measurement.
{"formula": "ScTi5Rh6", "space_group": "Cmmm", "property": "electric field gradients and quadrupole couplings", "method": {"name": "r²SCAN", "program": "dft", "known_error": "In our tests on 74 crystals, none a known magnet or with a U, 83 quadrupole couplings lay typically 10% from the measured ones, but small ones can be far off, and in four salts with nearly degenerate d orbitals Fe's Mössbauer splittings were mostly 1.6 to 3 times too large."}, "notes": ["The gradients are for atoms at rest. Vzz is the tensor's principal value of largest size. A coupling is the size of eQVzz/h, for the isotope's tabulated quadrupole moment Q (Stone, IAEA, INDC(NDS)-0833, 2021). A site's number counts its element's sites in the structure's order.", "The gradients are those of the magnetic state, whose order, uneven filling of the orbitals or slight distortion can give a site a gradient or an asymmetry that the structure's symmetry forbids. Where it makes a site's atoms differ, the largest is given. An NQR line leaves out the hyperfine field of that order, which would split it.", "The remaining notes are on the crystal's structure and ground state.", "r²SCAN can give a metal moments that are too large, or that the real one lacks, and can choose the wrong order."], "caution": "Some of these results are doubtful; see the notes after them.", "structure": {"cell": {"a": 4.234, "b": 12.683, "c": 6.772}, "sites": [["Sc", "2a", 0, 0, 0], ["Ti", "2d", 0, 0, 0.5], ["Ti", "4i", 0, 0.3242, 0], ["Ti", "4j", 0, 0.3346, 0.5], ["Rh", "4l", 0, 0.5, 0.2631], ["Rh", "8n", 0, 0.1688, 0.2727]], "relaxed_in": "r²SCAN", "starting_structure": "a calculated one from the Alexandria database"}, "values": {"sites": {"Sc": {"Vzz_1e21_V_per_m2": -1.51, "asymmetry": 0.24, "Vzz_axis": "along c", "isotope": "45Sc", "quadrupole_coupling_size_MHz": 8.03, "highest_NQR_line_MHz": 1.71}, "Ti1": {"Vzz_1e21_V_per_m2": -0.81, "asymmetry": 0.37, "isotope": "49Ti", "quadrupole_coupling_size_MHz": 4.84, "highest_NQR_line_MHz": 1.02}, "Ti2": {"Vzz_1e21_V_per_m2": -0.54, "asymmetry": 0.03, "isotope": "49Ti", "quadrupole_coupling_size_MHz": 3.24, "highest_NQR_line_MHz": 0.695}, "Ti3": {"Vzz_1e21_V_per_m2": 0.46, "asymmetry": 0.64, "isotope": "49Ti", "quadrupole_coupling_size_MHz": 2.75, "highest_NQR_line_MHz": 0.564}, "Rh1": {"Vzz_1e21_V_per_m2": 3.33, "asymmetry": 0.68}, "Rh2": {"Vzz_1e21_V_per_m2": 1.45, "asymmetry": 0.02}}}, "ground_state": {"method": "r²SCAN", "program": "dft", "energy_above_hull_meV_per_atom": 27, "magnetic_order": "antiferromagnetic", "kind_of_order_is_decided_in_this_method": false}, "notes_on_the_results": {"notes": ["At Ti1, Ti2, Ti3, Rh1 and Rh2, a coarser mesh of k-points may change the gradient by up to a quarter, or by 0.04 × 10²¹ V/m² where it is small.", "The remaining notes are on the crystal's structure and ground state.", "The magnetic order is undecided, since the lowest states are too close to rank with confidence."]}, "run_times": {"this_property": ["r²SCAN single point with electric field gradients, 2 runs (24 atoms, spin-polarised): 62 s (252 k-points) and 1.7 min (560 k-points) on 16 vCPUs (AMD EPYC)."]}}